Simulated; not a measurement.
{"material": "Ba₀.₅Pb₀.₅Ti₀.₅Ge₀.₅O₃/BaSn₀.₅Ge₀.₅O₃ on BaSn₀.₅Ge₀.₅O₃(001)", "family": "junctions of perovskite oxides", "design": {"substrate": "BaSn0.5Ge0.5O3", "face": "001", "first": "Ba0.5Pb0.5Ti0.5Ge0.5O3", "second": "BaSn0.5Ge0.5O3"}, "junction": "Ba₀.₅Pb₀.₅Ti₀.₅Ge₀.₅O₃/BaSn₀.₅Ge₀.₅O₃ on BaSn₀.₅Ge₀.₅O₃(001)", "structure": "perovskite", "substrate": "BaSn₀.₅Ge₀.₅O₃", "face": "(001)", "method": {"program": "dft", "version": "0.2.0 for most permittivities and relaxations of superlattices", "settings": "PAW at 520 eV. Each layer is relaxed in r²SCAN as a strained bulk crystal. Its band edges are those of a dielectric-dependent hybrid, which is PBE0 with its share of exact exchange set once to the inverse of the layer's electronic permittivity in r²SCAN. r²SCAN adds the shifts from a finer k-mesh and from spin–orbit coupling. The potentials at the atoms of an r²SCAN superlattice line up the two layers, whose middles are held while the interfaces relax, and the barriers are the mean of its two interfaces'."}, "check_against_measurements": {"summary": "The barrier for holes was compared with five measured junctions (Schafranek et al., 2011; Treske et al., 2015; Baniecki et al., 2017; Kim et al., 2019; Hoffmann et al., 2026), which are too few for a verdict. Two of the five are photoemission values that their authors think 0.3 and 0.4 eV too small, and two more junctions were left out since laboratories disagree. Its mean error was 0.58 eV in a value, more than the measured values' mean size of 0.34 eV, and 0.43 eV in a change between two junctions, which beats predicting no change (0.73 eV) only through one of the five. Two barriers calculated as 1.1 eV were measured as 0.16 and 0.30 eV, and one calculated as −0.54 eV as 0.15 eV. HSE06, which hadn't been chosen beforehand, did better on the same five, with 0.37 eV in a value and 0.16 eV in a change. The barrier for electrons did worse than predicting no change, with a mean error of 1.2 eV on six junctions, whose values were derived from valence offsets and gaps, or from tunnelling fits that their authors call underestimates (Kim et al., 2017 and 2019; Cho et al., 2021). Alloys and the gaps are unchecked.", "properties": {"barrier for holes": {"bar": "missed, with too few cases, an error in a change of 0.43 eV, against a bar of 0.35 and 0.73 for predicting no change, and an error in a value of 0.58 eV, against a bar of 0.17", "least_change_taken_as_resolved": "0.75 eV"}}, "failed": {"barrier for electrons": "an error in a change of 0.83 eV, against a bar of 0.13 and 0.27 for predicting no change"}}, "warnings": "An alloy is one small ordered cell, the interfaces are undoped, and the atoms don't vibrate. Whether a layer could be grown, or would relax its strain, separate or take another structure, is untested. Each bulk layer keeps a centre of inversion, so a ferroelectric is calculated unpolarised. The superlattice's free planes can polarise. In five junctions with a titanate, barring their moves in the plane changed the r²SCAN line-up by up to 0.05 eV. Relaxed in the DFT code's r²SCAN, eleven alloys' lattice constants lay from 0.1% below to 0.8% above the interpolated ones, so an alloy's strains can be out by that much. Two B cations in equal amounts are in rock-salt order, whose gap may be far from a random alloy's. The layers share an AO plane at one interface and a BO₂ plane at the other, and the barriers are the mean of the two. Those planes leave no charge even where the cations' valences differ, so any electron gas is left out.", "definitions": "The barrier for electrons is the second layer's conduction edge less the first's, and that for holes is the first's valence edge less the second's. Of the four methods, the last is the result, and the only one that the check against measurements speaks of. The substrate only sets the lattice in the plane. Strain is positive under tension, against a lattice that in an alloy is interpolated linearly between calculated ones.", "barriers_from_the_first_layer_into_the_second_eV": {"r²SCAN": {"electrons": -2.022, "holes": 0.309}, "HSE06": {"electrons": -2.3, "holes": 0.662}, "dielectric-dependent hybrid": {"electrons": -2.226, "holes": 0.784}, "that hybrid with spin–orbit coupling": {"electrons": -2.191, "holes": 0.789}}, "calculated_alignment": "staggered (type II)", "layers": [{"material": "Ba₀.₅Pb₀.₅Ti₀.₅Ge₀.₅O₃", "is_an_ordered_model_of_an_alloy": true, "strains_along_the_cell_vectors_in_the_plane_percent": [2.63, 2.63], "principal_strains_in_the_plane_percent": [2.63, 2.63], "strain_along_the_growth_percent": -2.32, "mean_bonds_A": {"Ti–O": 2.009, "Ge–O": 1.951}, "mean_B_O_B_angles_degrees": {"in the plane": 178.9, "across the plane": 180.0}, "electronic_permittivity_r2scan": 5.86, "share_of_exact_exchange": 0.171, "orbitals_of_the_edges_r2scan": {"valence": {"O 2p": 0.728, "Pb 6s": 0.268}, "conduction": {"O 2s": 0.014, "O 2p": 0.066, "Ti 3d": 0.862, "Pb 6p": 0.054}}, "gap_eV": {"r²SCAN": 2.488, "HSE06": 3.391, "dielectric-dependent hybrid": 3.485, "that hybrid with spin–orbit coupling": 3.444}, "structure_before_relaxing_A": {"symbols": ["O", "O", "O", "O", "O", "O", "O", "O", "O", "O", "O", "O", "Ti", "Ge", "Ge", "Ti", "Ba", "Pb", "Ba", "Pb"], "cell": [[5.692, 0.0, 0.0], [0.0, 5.692, 0.0], [0.0, 0.0, 7.722654]], "positions": [[1.2807, 1.5653, -0.193047], [4.1267, 1.2807, 0.193047], [1.5653, 4.4113, -0.193047], [4.4113, 4.1267, 0.193047], [0.284628, 0.0, 1.930663], [2.561372, 2.846, 1.930663], [1.2807, 1.5653, 4.054374], [4.1267, 1.2807, 3.66828], [1.5653, 4.4113, 4.054374], [4.4113, 4.1267, 3.66828], [-0.284628, 0.0, 5.79199], [3.130628, 2.846, 5.79199], [0.0, 0.0, 0.0], [2.846, 2.846, 0.0], [0.0, 0.0, 3.861327], [2.846, 2.846, 3.861327], [2.846, 0.0, 1.930663], [0.0, 2.846, 1.930663], [2.846, 0.0, 5.79199], [0.0, 2.846, 5.79199]]}, "structure_after_relaxing_A": {"symbols": ["O", "O", "O", "O", "O", "O", "O", "O", "O", "O", "O", "O", "Ti", "Ge", "Ge", "Ti", "Ba", "Pb", "Ba", "Pb"], "cell": [[5.692, 0.0, 0.0], [0.0, 5.692, 0.0], [6.9e-05, 6e-06, 7.661681]], "positions": [[1.428474, 1.455013, 7.661663], [4.263535, 1.454925, -2.4e-05], [1.428534, 4.23708, 7.661704], [4.263595, 4.236993, 1.8e-05], [8e-06, 3.6e-05, 1.948937], [2.845946, 2.845989, 1.881898], [1.391005, 1.417601, 3.830955], [4.300963, 1.417551, 3.830764], [1.391105, 4.274455, 3.830917], [4.301063, 4.274404, 3.830725], [5.69206, -3e-05, 5.712744], [2.846122, 2.846017, 5.779783], [-0.0, 0.0, 0.0], [2.846, 2.846, 0.0], [3.4e-05, 3e-06, 3.83084], [2.846034, 2.846003, 3.83084], [2.845972, -1.1e-05, 1.915399], [2.8e-05, 2.846032, 1.915433], [2.846097, 1.7e-05, 5.746282], [4e-05, 2.845973, 5.746247]]}}, {"material": "BaSn₀.₅Ge₀.₅O₃", "is_an_ordered_model_of_an_alloy": true, "strains_along_the_cell_vectors_in_the_plane_percent": [0.0, 0.0], "principal_strains_in_the_plane_percent": [0.0, 0.0], "strain_along_the_growth_percent": -0.35, "mean_bonds_A": {"Sn–O": 2.084, "Ge–O": 1.936}, "mean_B_O_B_angles_degrees": {"in the plane": 180.0, "across the plane": 180.0}, "electronic_permittivity_r2scan": 4.82, "share_of_exact_exchange": 0.208, "orbitals_of_the_edges_r2scan": {"valence": {"O 2p": 1.0}, "conduction": {"O 2s": 0.249, "Sn 5s": 0.409, "Ge 4s": 0.318, "Ba 6s": 0.019}}, "gap_eV": {"r²SCAN": 0.775, "HSE06": 1.753, "dielectric-dependent hybrid": 2.043, "that hybrid with spin–orbit coupling": 2.042}, "structure_before_relaxing_A": {"symbols": ["O", "O", "O", "O", "O", "O", "O", "O", "O", "O", "O", "O", "Sn", "Ge", "Ge", "Sn", "Ba", "Ba", "Ba", "Ba"], "cell": [[5.692, 0.0, 0.0], [0.0, 5.692, 0.0], [0.0, 0.0, 8.049]], "positions": [[1.2807, 1.5653, -0.201243], [4.1267, 1.2807, 0.201243], [1.5653, 4.4113, -0.201243], [4.4113, 4.1267, 0.201243], [0.284575, 0.0, 2.01225], [2.561425, 2.846, 2.01225], [1.2807, 1.5653, 4.225743], [4.1267, 1.2807, 3.823257], [1.5653, 4.4113, 4.225743], [4.4113, 4.1267, 3.823257], [-0.284575, 0.0, 6.03675], [3.130575, 2.846, 6.03675], [0.0, 0.0, 0.0], [2.846, 2.846, 0.0], [0.0, 0.0, 4.0245], [2.846, 2.846, 4.0245], [2.846, 0.0, 2.01225], [0.0, 2.846, 2.01225], [2.846, 0.0, 6.03675], [0.0, 2.846, 6.03675]]}, "structure_after_relaxing_A": {"symbols": ["O", "O", "O", "O", "O", "O", "O", "O", "O", "O", "O", "O", "Sn", "Ge", "Ge", "Sn", "Ba", "Ba", "Ba", "Ba"], "cell": [[5.692, 0.0, 0.0], [0.0, 5.692, 0.0], [6.8e-05, 0.0, 8.020564]], "positions": [[1.474788, 1.474728, 8.020514], [4.217228, 1.47477, 4.9e-05], [1.47484, 4.21723, 8.020515], [4.21728, 4.217272, 5e-05], [0.000116, 1.7e-05, 2.080314], [2.845917, 2.846017, 1.929969], [1.371261, 1.37123, 4.010331], [4.320754, 1.371272, 4.010232], [1.371314, 4.320728, 4.010332], [4.320806, 4.32077, 4.010233], [5.691951, -1.7e-05, 5.940251], [2.84615, 2.845983, 6.090596], [-0.0, 0.0, 0.0], [2.846, 2.846, -0.0], [3.4e-05, 0.0, 4.010282], [2.846034, 2.846, 4.010282], [2.846047, 2.1e-05, 2.005138], [-1.4e-05, 2.846021, 2.005144], [2.84602, -2.1e-05, 6.015426], [8.1e-05, 2.845979, 6.015421]]}}], "superlattice": {"thicknesses_A": {"Ba₀.₅Pb₀.₅Ti₀.₅Ge₀.₅O₃": 21.1, "BaSn₀.₅Ge₀.₅O₃": 26.1}, "atoms_held": [1, 3, 6, 8, 11, 14, 17, 20, 23, 26, 29, 31, 34, 36, 39, 42, 45, 48, 51, 53, 56, 59, 63, 66, 70, 73, 76, 79, 82, 85, 89, 92, 95, 98, 102, 105, 108, 111, 115, 118], "structure_before_relaxing_A": {"symbols": ["O", "O", "O", "O", "O", "O", "O", "O", "O", "O", "O", "O", "O", "O", "O", "O", "O", "O", "O", "O", "O", "O", "O", "O", "O", "O", "O", "O", "O", "O", "O", "O", "O", "Ti", "Ti", "Ti", "Ge", "Ge", "Ge", "Ge", "Ge", "Ti", "Ti", "Ti", "Ba", "Ba", "Ba", "Pb", "Pb", "Pb", "Ba", "Ba", "Pb", "Pb", "Pb", "O", "O", "O", "O", "O", "O", "O", "O", "O", "O", "O", "O", "O", "O", "O", "O", "O", "O", "O", "O", "O", "O", "O", "O", "O", "O", "O", "O", "O", "O", "O", "O", "O", "O", "O", "O", "O", "O", "O", "Sn", "Sn", "Sn", "Ge", "Ge", "Ge", "Ge", "Ge", "Ge", "Ge", "Sn", "Sn", "Sn", "Ba", "Ba", "Ba", "Ba", "Ba", "Ba", "Ba", "Ba", "Ba", "Ba", "Ba", "Ba", "Ba"], "cell": [[5.692, 0.0, 0.0], [0.0, 5.692, 0.0], [0.000411, 1.6e-05, 47.136456]], "positions": [[1.428816, 1.455024, 47.136438], [1.428474, 1.455013, 7.661663], [1.428543, 1.455019, 15.323344], [4.263604, 1.454931, 7.661657], [4.263673, 1.454937, 15.323338], [1.428465, 4.237074, 2.3e-05], [1.428534, 4.23708, 7.661704], [1.428603, 4.237086, 15.323385], [4.263664, 4.236999, 7.661699], [4.263733, 4.237005, 15.32338], [5.692008, 3.6e-05, 1.948937], [5.692077, 4.2e-05, 9.610618], [5.692146, 4.8e-05, 17.272299], [2.845946, 2.845989, 1.881898], [2.846015, 2.845995, 9.543579], [2.846084, 2.846001, 17.20526], [1.391005, 1.417601, 3.830955], [1.391074, 1.417607, 11.492636], [1.391143, 1.417613, 19.154317], [4.300963, 1.417551, 3.830764], [4.301032, 1.417557, 11.492445], [4.301101, 1.417563, 19.154126], [1.391105, 4.274455, 3.830917], [1.391174, 4.274461, 11.492598], [1.391243, 4.274467, 19.154279], [4.301063, 4.274404, 3.830725], [4.301132, 4.27441, 11.492406], [4.301201, 4.274416, 19.154087], [6e-05, 5.69197, 5.712744], [0.000129, 5.691976, 13.374425], [2.846122, 2.846017, 5.779783], [2.846191, 2.846023, 13.441464], [2.84626, 2.846029, 21.103145], [0.0, 0.0, 0.0], [6.9e-05, 6e-06, 7.661681], [0.000138, 1.2e-05, 15.323362], [2.846069, 2.846006, 7.661681], [2.846138, 2.846012, 15.323362], [3.4e-05, 3e-06, 3.83084], [0.000103, 9e-06, 11.492521], [0.000172, 1.5e-05, 19.154202], [2.846034, 2.846003, 3.83084], [2.846103, 2.846009, 11.492521], [2.846172, 2.846015, 19.154202], [2.845972, 5.691989, 1.915399], [2.846041, 5.691995, 9.57708], [2.84611, 5.692001, 17.238761], [2.8e-05, 2.846032, 1.915433], [9.7e-05, 2.846038, 9.577114], [0.000166, 2.846044, 17.238795], [2.846097, 1.7e-05, 5.746282], [2.846166, 2.3e-05, 13.407963], [5.69204, 2.845973, 5.746247], [5.692109, 2.845979, 13.407928], [5.692178, 2.845985, 21.069609], [1.474927, 1.474745, 23.074714], [1.474995, 1.474745, 31.095278], [1.475063, 1.474745, 39.115842], [4.217435, 1.474787, 23.074813], [4.217503, 1.474787, 31.095377], [4.217571, 1.474786, 39.115941], [4.217228, 1.47477, 4.9e-05], [1.474979, 4.217246, 23.074715], [1.475047, 4.217246, 31.095279], [1.475115, 4.217246, 39.115843], [4.217487, 4.217288, 23.074814], [4.217555, 4.217288, 31.095378], [4.217623, 4.217288, 39.115942], [4.21728, 4.217272, 5e-05], [0.000323, 3.3e-05, 25.155078], [0.000391, 3.3e-05, 33.175642], [0.000459, 3.3e-05, 41.196206], [2.846124, 2.846034, 25.004733], [2.846192, 2.846034, 33.025297], [2.84626, 2.846034, 41.045861], [1.371468, 1.371246, 27.085095], [1.371536, 1.371246, 35.105659], [1.371604, 1.371246, 43.126223], [4.320961, 1.371289, 27.084996], [4.321029, 1.371289, 35.10556], [4.321097, 1.371289, 43.126124], [1.371521, 4.320744, 27.085096], [1.371589, 4.320744, 35.10566], [1.371657, 4.320744, 43.126224], [4.321013, 4.320787, 27.084997], [4.321081, 4.320787, 35.105561], [4.321149, 4.320787, 43.126125], [5.69209, 5.692, 20.994451], [5.692158, 5.692, 29.015015], [5.692226, 5.692, 37.035579], [5.692294, 5.692, 45.056143], [2.846357, 2.846, 29.16536], [2.846425, 2.846, 37.185924], [2.846493, 2.846, 45.206488], [0.000207, 1.6e-05, 23.074764], [0.000275, 1.6e-05, 31.095328], [0.000343, 1.6e-05, 39.115892], [2.846207, 2.846017, 23.074764], [2.846275, 2.846017, 31.095328], [2.846343, 2.846016, 39.115892], [2.846, 2.846, -0.0], [0.000241, 1.6e-05, 27.085046], [0.000309, 1.6e-05, 35.10561], [0.000377, 1.6e-05, 43.126174], [2.846241, 2.846016, 27.085046], [2.846309, 2.846016, 35.10561], [2.846377, 2.846016, 43.126174], [2.846254, 3.7e-05, 25.079902], [2.846322, 3.7e-05, 33.100466], [2.84639, 3.7e-05, 41.12103], [5.692193, 2.846038, 25.079908], [5.692261, 2.846038, 33.100472], [5.692329, 2.846038, 41.121036], [2.846159, 5.691996, 21.069626], [2.846227, 5.691996, 29.09019], [2.846295, 5.691996, 37.110754], [2.846363, 5.691996, 45.131318], [0.000288, 2.845996, 29.090185], [0.000356, 2.845996, 37.110749], [0.000424, 2.845996, 45.131313]]}, "structure_after_relaxing_A": {"symbols": ["O", "O", "O", "O", "O", "O", "O", "O", "O", "O", "O", "O", "O", "O", "O", "O", "O", "O", "O", "O", "O", "O", "O", "O", "O", "O", "O", "O", "O", "O", "O", "O", "O", "Ti", "Ti", "Ti", "Ge", "Ge", "Ge", "Ge", "Ge", "Ti", "Ti", "Ti", "Ba", "Ba", "Ba", "Pb", "Pb", "Pb", "Ba", "Ba", "Pb", "Pb", "Pb", "O", "O", "O", "O", "O", "O", "O", "O", "O", "O", "O", "O", "O", "O", "O", "O", "O", "O", "O", "O", "O", "O", "O", "O", "O", "O", "O", "O", "O", "O", "O", "O", "O", "O", "O", "O", "O", "O", "O", "Sn", "Sn", "Sn", "Ge", "Ge", "Ge", "Ge", "Ge", "Ge", "Ge", "Sn", "Sn", "Sn", "Ba", "Ba", "Ba", "Ba", "Ba", "Ba", "Ba", "Ba", "Ba", "Ba", "Ba", "Ba", "Ba"], "cell": [[5.692, 0.0, 0.0], [0.0, 5.692, 0.0], [0.000411, 1.6e-05, 47.136456]], "positions": [[1.482785, 1.450057, 47.088338], [1.428474, 1.455013, 7.661663], [1.389678, 1.425502, 15.331303], [4.263604, 1.454931, 7.661657], [4.231423, 1.457102, 15.313921], [1.482434, 4.242041, -0.048077], [1.428534, 4.23708, 7.661704], [1.389738, 4.266603, 15.331344], [4.263664, 4.236999, 7.661699], [4.231483, 4.23484, 15.313963], [5.734864, 3.6e-05, 1.939017], [5.692077, 4.2e-05, 9.610618], [5.664075, 4.8e-05, 17.29003], [2.941516, 2.845989, 1.845925], [2.846015, 2.845995, 9.543579], [2.757993, 2.846001, 17.200197], [1.449033, 1.431366, 3.821311], [1.391074, 1.417607, 11.492636], [1.333461, 1.407955, 19.172493], [4.364422, 1.408682, 3.812453], [4.301032, 1.417557, 11.492445], [4.252296, 1.426151, 19.163883], [1.449133, 4.26069, 3.821273], [1.391174, 4.274461, 11.492598], [1.333561, 4.284125, 19.172455], [4.364522, 4.283273, 3.812414], [4.301132, 4.27441, 11.492406], [4.252396, 4.265828, 19.163844], [0.021819, 5.69197, 5.697805], [0.000129, 5.691976, 13.374425], [2.918303, 2.846017, 5.772092], [2.846191, 2.846023, 13.441464], [2.791042, 2.846029, 21.132408], [-0.077872, -0.0, -0.039215], [6.9e-05, 6e-06, 7.661681], [0.068697, 1.2e-05, 15.324695], [2.846069, 2.846006, 7.661681], [2.976237, 2.846012, 15.326976], [-0.095024, 3e-06, 3.808364], [0.000103, 9e-06, 11.492521], [0.094614, 1.5e-05, 19.156852], [2.644905, 2.846003, 3.822396], [2.846103, 2.846009, 11.492521], [3.072932, 2.846015, 19.185106], [2.807478, 5.691989, 1.87362], [2.846041, 5.691995, 9.57708], [2.886084, 5.692001, 17.236532], [-0.245, 2.846032, 1.922063], [9.7e-05, 2.846038, 9.577114], [0.257178, 2.846044, 17.241763], [2.825572, 1.7e-05, 5.746289], [2.846166, 2.3e-05, 13.407963], [5.500039, 2.845973, 5.735954], [5.692109, 2.845979, 13.407928], [5.962251, 2.845985, 21.04156], [1.460722, 1.482916, 23.043674], [1.474995, 1.474745, 31.095278], [1.475643, 1.475092, 39.120595], [4.196984, 1.467062, 23.093127], [4.217503, 1.474787, 31.095377], [4.217454, 1.475161, 39.122607], [4.31532, 1.408471, -0.021216], [1.460774, 4.209075, 23.043675], [1.475047, 4.217246, 31.095279], [1.475695, 4.216899, 39.120596], [4.197036, 4.225013, 23.093128], [4.217555, 4.217288, 31.095378], [4.217506, 4.216913, 39.122608], [4.315372, 4.283571, -0.021215], [0.006602, 3.3e-05, 25.150954], [0.000391, 3.3e-05, 33.175642], [0.005106, 3.3e-05, 41.209787], [2.827084, 2.846034, 25.002786], [2.846192, 2.846034, 33.025297], [2.843981, 2.846034, 41.053818], [1.368312, 1.37127, 27.085645], [1.371536, 1.371246, 35.105659], [1.373366, 1.372897, 43.150793], [4.318212, 1.370187, 27.07674], [4.321029, 1.371289, 35.10556], [4.3203, 1.371329, 43.139952], [1.368365, 4.32072, 27.085646], [1.371589, 4.320744, 35.10566], [1.373419, 4.319093, 43.150794], [4.318264, 4.321889, 27.076741], [4.321081, 4.320787, 35.105561], [4.320352, 4.320747, 43.139953], [5.653723, 5.692, 21.023982], [5.687613, 5.692, 29.013742], [5.692226, 5.692, 37.035579], [5.691497, 5.692, 45.09516], [2.846966, 2.846, 29.163418], [2.846425, 2.846, 37.185924], [2.886047, 2.846, 45.219875], [-0.011312, 1.6e-05, 23.075968], [0.000275, 1.6e-05, 31.095328], [0.000795, 1.6e-05, 39.124089], [2.881754, 2.846017, 23.073742], [2.846275, 2.846017, 31.095328], [2.846327, 2.846016, 39.119519], [2.712216, 2.846, -0.028989], [-0.001684, 1.6e-05, 27.084314], [0.000309, 1.6e-05, 35.10561], [-0.00247, 1.6e-05, 43.156225], [2.844139, 2.846016, 27.08271], [2.846309, 2.846016, 35.10561], [2.847649, 2.846016, 43.131833], [2.838219, 3.7e-05, 25.08479], [2.846322, 3.7e-05, 33.100466], [2.84661, 3.7e-05, 41.131637], [5.693714, 2.846038, 25.060923], [5.692261, 2.846038, 33.100472], [5.693733, 2.846038, 41.133778], [2.864919, 5.691996, 21.113482], [2.845123, 5.691996, 29.090136], [2.846295, 5.691996, 37.110754], [2.83035, 5.691996, 45.140058], [-0.001103, 2.845996, 29.087623], [0.000356, 2.845996, 37.110749], [-0.011459, 2.845996, 45.159807]]}}, "run_times": ["r²SCAN relaxation of a strained layer in the DFT code, 4 runs (20 atoms): 33 to 59 s each on 16 vCPUs (AMD EPYC).", "r²SCAN bands and permittivity of a strained layer in the DFT code (20 atoms): 630 s on 16 vCPUs (AMD EPYC).", "r²SCAN, HSE06, dielectric-dependent hybrid and spin–orbit levels of a strained layer in the DFT code, 2 runs (20 atoms): 149 to 232 s each on 16 vCPUs (AMD EPYC, Intel Xeon).", "r²SCAN bands and permittivity of a strained layer in the DFT code (20 atoms): 122 s on 16 vCPUs (AMD EPYC).", "r²SCAN relaxation of the superlattice (120 atoms): 312 s on 16 vCPUs (AMD EPYC)."]}